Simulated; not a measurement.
{"formula": "Li2ScNpS4", "space_group": "P2/m", "property": "magnetic ground state among collinear orders", "method": {"name": "r²SCAN", "program": "dft", "known_error": "On compounds of Ce, Yb and the actinides in our tests, it told rightly whether a magnet has a net moment or is an antiferromagnet in 29 of 41, and gave moments to 30 of 43 that have no magnetic order."}, "notes": ["The moments are spins alone, and a site's is that within a sphere whose radius is about 0.4 of its atom's shortest bond.", "The values with spin–orbit coupling rest on a further run, with no atom moved and the spins started along c. All the others leave it out. A small change in an actinide's spin doesn't show that the coupling matters little.", "The polarisation is averaged over about 0.1 eV.", "A partly filled 5f shell has several states in r²SCAN, and a calculation can end in one that is up to 0.1 eV per atom above the lowest, with another gap and another ranking of the magnetic orders.", "The moments on neptunium are the spins alone, without the orbital moment, which opposes the spin and is usually as large or larger. The real moments on neptunium, and their order, may be quite different, or they may vanish.", "r²SCAN can give a metal moments that are too large, or that the real one lacks, and can choose the wrong order."], "caution": "Some of these results are doubtful; see the notes after them.", "structure": {"cell": {"a": 6.542, "b": 3.85, "c": 6.697, "beta": 110.02}, "sites": [["Li", "1a", 0, 0, 0], ["Li", "1f", 0, 0.5, 0.5], ["Sc", "1e", 0.5, 0.5, 0], ["Np", "1g", 0.5, 0, 0.5], ["S", "2m", 0.2569, 0, 0.7667], ["S", "2n", 0.2487, 0.5, 0.2305]], "relaxed_in": "r²SCAN", "starting_structure": "a calculated one from the Alexandria database"}, "values": {"magnetic_order": "ferromagnetic", "kind_of_order_is_decided_in_this_method": false, "net_moment_μB_per_formula_unit": 4.0, "magnetisation_T": 0.29, "site_moments_μB": {"Sc": 0.05, "Np": 3.56}, "spin_polarisation_at_fermi_level_percent": 100, "whole_band_gap_of_the_insulating_spin_eV": 2.43, "with_spin_orbit": {"sizes_of_spin_moments_μB": {"Np": 3.39}, "net_spin_moment_μB_per_formula_unit": 3.87}, "without_it_on_the_same_k_points": {"sizes_of_spin_moments_μB": {"Np": 3.56}, "net_spin_moment_μB_per_formula_unit": 4.0}, "list_of_orders": [{"order": "parallel spins", "energy_meV_per_magnetic_atom": 0}, {"order": "spins opposed in none of the Np–Np pairs at 3.85 Å, all at 6.53 Å and none at 6.71 Å", "energy_meV_per_magnetic_atom": 0.3}, {"order": "spins opposed in none of the Np–Np pairs at 3.85 Å, none at 6.53 Å and all at 6.71 Å", "energy_meV_per_magnetic_atom": 1.5}, {"order": "spins opposed in none of the Np–Np pairs at 3.85 Å, all at 6.53 Å and all at 6.71 Å", "energy_meV_per_magnetic_atom": 2.2}, {"order": "spins opposed in all of the Np–Np pairs at 3.85 Å, all at 6.53 Å and none at 6.71 Å", "energy_meV_per_magnetic_atom": 11.0}]}, "ground_state": {"method": "r²SCAN", "program": "dft", "energy_above_hull_meV_per_atom": 42}, "notes_on_the_results": {"notes": ["By their coarse meshes of k-points, the list's energies can be several meV off.", "The magnetic order is undecided, since the lowest states are too close to rank with confidence. One of them has opposed spins and no net moment, and the values are for another.", "This is the lowest state found from nine collinear starts. The list's distances and energies, per Np, are from rougher runs with fewer k-points, on the structure relaxed from parallel spins. With the two compared states relaxed and with the full k-points, the best other state lies 0.1 meV per Np higher. The list leaves out further states, from +11.1 up.", "It is a half-metal, with its gap in the minority spin. r²SCAN puts the filled 5f levels of neptunium too high and the empty ones too low, which can close a gap, and then makes its magnetic order and spin polarisation unreliable.", "The ground state's bands, in r²SCAN, touch or overlap only slightly, and that functional can close a real gap."]}}